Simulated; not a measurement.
{"formula": "Ge2Sb2Te5", "space_group": "P-3m1", "property": "phonon spectrum", "method": {"name": "harmonic phonons by finite displacements in r²SCAN+rVV10", "program": "The DFT code for the forces and phonopy 4.13 for the interpolation, with our own scripts for the force constants and sums", "known_error": "In our tests on crystals that r²SCAN makes metals without moments, the entropy at 298 K was typically 2% from the measured one and at worst 13% too low (13 crystals), the highest optical frequency at Γ, without any longitudinal shift, typically 4% and at worst 14% (14), and the zone's boundary wasn't tested."}, "notes": ["The force constants are from frozen waves at 4 distinct wavevectors, on a superlattice that is at least 8 Å across. The softest waves were calculated again with more k-points.", "The electrons are smeared by 0.15 eV, which weakens any anomaly that comes from the Fermi surface.", "The sums over the modes are given whether or not the crystal survives to each temperature, and leave out anharmonicity, thermal expansion and the electrons' part.", "The k-points can move a metal's low modes far: in our tests a denser mesh raised one by half in one metal, and made a large imaginary one real in another.", "An instability that the Fermi surface causes between the calculated wavevectors could be missed, as could a weak one to a uniform strain.", "The Debye temperature is that of a Debye spectrum with the same mean frequency, and can lie far from the usual one, which rests on the sound waves.", "The dispersion's lines are in the reciprocal axes of the conventional cell, and run from Γ up to the wave that doubles the primitive cell. A point with * is interpolated, which is least sure for the lowest branches, and can make a real mode imaginary. On a superlattice under 10 Å across, a low mode with * can be off by half or more, as one was in our test of HfVGe.", "The values leave out spin–orbit coupling."], "caution": "Some of these results are doubtful; see the notes after them.", "values": {"has_imaginary_modes": false, "highest_frequency_cm-1": 190, "optical_frequencies_at_gamma_cm-1": [33, 33, 34, 34, 45, 46, 51, 51, 73, 91, 91, 97, 97, 100, 100, 115, 144, 144, 146, 146, 157, 169, 188, 190], "frequencies_at_zone_boundary_cm-1": {"A": [13, 13, 17, 28, 28, 32, 39, 39, 50, 50, 54, 72, 92, 92, 99, 99, 100, 100, 117, 145, 145, 146, 146, 163, 170, 189, 189], "M": [27, 49, 56, 56, 65, 66, 66, 68, 68, 79, 83, 87, 92, 97, 98, 100, 105, 114, 114, 129, 131, 131, 134, 136, 152, 174, 174], "L": [27, 49, 58, 60, 60, 60, 68, 69, 70, 80, 84, 85, 92, 97, 98, 100, 105, 114, 114, 128, 131, 131, 134, 136, 152, 174, 174]}, "dispersion_cm-1": {"(ζ, 0, 0)": {"ζ = 0": [0, 0, 0, 33, 33, 34, 34, 45, 46, 51, 51, 73, 91, 91, 97, 97, 100, 100, 115, 144, 144, 146, 146, 157, 169, 188, 190], "ζ = 1/4*": [31, 38, 44, 46, 49, 51, 54, 57, 67, 70, 73, 81, 90, 92, 99, 101, 101, 114, 120, 136, 138, 144, 146, 148, 150, 173, 175], "ζ = 1/2": [27, 49, 56, 56, 65, 66, 66, 68, 68, 79, 83, 87, 92, 97, 98, 100, 105, 114, 114, 129, 131, 131, 134, 136, 152, 174, 174]}, "(ζ, ζ, 0)": {"ζ = 0": [0, 0, 0, 33, 33, 34, 34, 45, 46, 51, 51, 73, 91, 91, 97, 97, 100, 100, 115, 144, 144, 146, 146, 157, 169, 188, 190], "ζ = 1/3*": [46, 46, 55, 55, 67, 72, 72, 73, 81, 90, 90, 94, 95, 98, 98, 107, 107, 112, 119, 129, 129, 139, 139, 141, 141, 152, 152], "ζ = 1/2": [27, 49, 56, 56, 65, 66, 66, 68, 68, 79, 83, 87, 92, 97, 98, 100, 105, 114, 114, 129, 131, 131, 134, 136, 152, 174, 174]}, "(0, 0, ζ)": {"ζ = 0": [0, 0, 0, 33, 33, 34, 34, 45, 46, 51, 51, 73, 91, 91, 97, 97, 100, 100, 115, 144, 144, 146, 146, 157, 169, 188, 190], "ζ = 1/4*": [9, 9, 11, 30, 30, 37, 37, 37, 51, 51, 52, 73, 91, 91, 98, 98, 100, 100, 116, 144, 144, 146, 146, 160, 170, 189, 190], "ζ = 1/2": [13, 13, 17, 28, 28, 32, 39, 39, 50, 50, 54, 72, 92, 92, 99, 99, 100, 100, 117, 145, 145, 146, 146, 163, 170, 189, 189]}}, "density_of_states": {"bin_width_cm-1": 10, "percent_of_modes": [0, 0, 1, 4, 6, 11, 8, 9, 5, 11, 8, 6, 2, 10, 8, 3, 3, 3, 1]}, "mean_frequency_cm-1": 97, "mean_frequency_by_element_cm-1": {"Ge": 119, "Sb": 89, "Te": 92}, "debye_temperature_of_the_mean_frequency_K": 187, "widest_gap_cm-1": 0, "zero_point_energy_meV_per_atom": 18.1, "vibrational_free_energy_meV_per_atom": {"50 K": 17, "100 K": 9, "200 K": -22, "298 K": -65, "600 K": -240, "1000 K": -533}, "vibrational_entropy_J_per_K_mol_atoms": {"50 K": 8.9, "100 K": 21.2, "200 K": 36.9, "298 K": 46.5, "600 K": 63.7, "1000 K": 76.4}, "isochoric_heat_capacity_J_per_K_mol_atoms": {"50 K": 13.9, "100 K": 20.9, "200 K": 23.8, "298 K": 24.4, "600 K": 24.8, "1000 K": 24.9}, "isochoric_specific_heat_at_298_K_J_per_g_K": 0.214, "mean_on_site_force_constant_N_per_m": {"Ge": 70, "Sb": 67, "Te": 72}, "rms_displacement_along_one_axis_at_298_K_Å": {"Ge": 0.132, "Sb": 0.125, "Te": 0.114}, "rms_displacement_along_one_axis_at_0_K_Å": {"Ge": 0.05, "Sb": 0.044, "Te": 0.042}, "rms_displacement_by_axis_at_298_K_Å": {"Ge": {"c": 0.148, "perpendicular to c": 0.124}, "Sb": {"c": 0.156, "perpendicular to c": 0.106}, "Te": {"c": 0.136, "perpendicular to c": 0.102}}}, "measured": ["Measured on Ge2Sb2Te5 (phase not stated): heat capacity 220 J/(mol K).", "Measured on Ge2Sb2Te5 (phase not stated): heat capacity 210 J/(mol K).", "Measured on Ge2Sb2Te5 (alloy, P-3m1): highest zone-centre phonon 173.4 cm⁻¹ (Raman scattering at 633 nm).", "Measured: standard entropy 378.86 J/(mol K), or 42.096 J/(K·mol of atoms) (layered tetradymite-like, 298 K, silver-saturated, extrapolated from 455-505 K, EMF of galvanic cells).", "Measured: standard entropy 378.86 J/(mol K) (layered tetradymite-like, 298 K, silver-saturated, extrapolated from 455-505 K, EMF of galvanic cells)."], "structure": {"cell": {"a": 4.212, "c": 17.708}, "sites": [["Ge", "2c", 0, 0, 0.3343], ["Sb", "2d", "1/3", "2/3", 0.1138], ["Te", "1a", 0, 0, 0], ["Te", "2d", "1/3", "2/3", 0.4136], ["Te", "2d", "1/3", "2/3", 0.7877]], "relaxed_in": "r²SCAN+rVV10", "starting_structure": "a calculated one from the Materials Project"}, "ground_state": {"method": "r²SCAN+rVV10", "program": "dft", "energy_above_hull_meV_per_atom": 29, "magnetic_order": "none"}, "notes_on_the_results": {"notes": ["The zone's boundary is listed only where a wave doubles the cell. The softest mode there has 56% of its kinetic energy on Te and 35% on Sb, and moves the atoms mostly perpendicular to c. Sb moves furthest.", "The spectrum has no gap wider than 6 cm⁻¹.", "The displacements are rough, since they rest on long waves that slide layers, chains or molecules past one another.", "It's calculated as a metal, without LO–TO splitting, so if the real crystal has a gap, the top of each band of modes may be too low.", "The remaining notes are on the crystal's structure and ground state.", "Another structure of this formula, one from the Materials Project in space group P-3m1 too but with its atoms arranged differently, lies 5 meV per atom below the crystal.", "The ground state's bands, in r²SCAN+rVV10, touch or overlap only slightly, and that functional can close a real gap.", "Spin–orbit coupling takes the ground state's density of states at the Fermi level from 0.06 to 0.03 per eV per atom."]}, "run_times": {"this_property": ["r²SCAN+rVV10 single point (9 atoms, 288 k-points): 44 s on 4 vCPUs (Intel Xeon).", "r²SCAN+rVV10 single point, 42 runs: from 55 s (9 atoms, 288 k-points) to 6.0 min (18 atoms, 324 k-points) on 16 vCPUs, summing to 1.9 h.", "phonopy, phonon spectrum and thermal properties from given force constants (9 atoms): 1 s on 4 vCPUs (Intel Xeon).", "phonopy, phonon density of states from given force constants (9 atoms): 1 s on 4 vCPUs (Intel Xeon).", "phonopy, phonon dispersion from given force constants (9 atoms): 1 s on 4 vCPUs (Intel Xeon).", "Together these used 31 vCPU-hours."]}}